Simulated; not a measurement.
{"formula": "Sr2Au4GeSb3", "space_group": "P-4m2", "property": "optical response and colour of a metal", "method": {"name": "r²SCAN+rVV10", "program": "dft", "known_error": "In our tests on 21 metals, its reflectance near 633 nm missed the measured one by 4 percentage points in the median, but by 19 to 28 in copper, TiN and AuAl₂, and in an earlier test by 38 in VN."}, "notes": ["The spectrum is that of independent particles, without local fields or spin–orbit coupling. The free electrons' damping isn't calculated, but taken as 0.1 eV. The transitions between bands are smeared by 0.1 eV, and their lifetimes, which would smooth peaks and dips, are left out.", "A reflectance is a flat surface's at normal incidence, and the colour is that of its mirror reflection in daylight. They and ε are means over polarisations. The film is free-standing and has that mean ε, and the sunlight is AM1.5G. The sphere is far smaller than the wavelength, and a value for a range is a mean over photon energy. The dip is the lowest clear local minimum from 390 to 750 nm, and its place is only rough.", "r²SCAN+rVV10 puts the filled d bands of Au too high, so any transitions from them begin too low, in a true metal by some tenths of an eV.", "The lowest plasmon is taken as the first energy at which ε₁ rises through zero with an ε₂ under 2, or under 5 if that zero is sharp. The strongest peak of energy loss can lie far higher. Over 8 eV ε₁ often grazes zero, so the plasmon can be many eV wide, and another zero could have counted. Its energy hasn't been tested against measurement."], "values": {"unscreened_plasma_energy_of_free_electrons_eV": 3.41, "least_unscreened_plasma_energy_over_polarisations_eV": 3.16, "polarisation_of_plasmon_and_onset": "across c", "lowest_plasmon_eV": 12.17, "interband_onset_eV": null, "reflectance_percent": {"450 nm": 46, "550 nm": 49, "633 nm": 47, "650 nm": 47}, "permittivity_at_633_nm": {"ε1": 3.7, "ε2": 16}, "dip_in_reflectance": {"wavelength_nm": 420, "reflectance_percent": 44}, "interband_ε2": {"0.5 eV": 70, "0.75 eV": 28, "1 eV": 16, "1.25 eV": 14, "1.5 eV": 15, "2 eV": 16, "3 eV": 12, "5 eV": 6.8}, "colour_CIELAB": {"L*": 75, "a*": -4, "b*": 3, "C*": 4}, "sunlight_absorbed_by_an_opaque_piece_percent": 46, "daylight_through_a_10_nm_film_percent": 27, "width_of_hyperbolic_range_eV": 0.0, "absorption_of_a_small_sphere_in_water_um2_per_um3": {"400 to 700 nm": 17, "700 to 1350 nm": 8.0}, "mean_interband_ε2_from_800_to_2500_nm": 24}, "structure": {"cell": {"a": 4.643, "c": 11.304}, "sites": [["Sr", "2g", 0, 0.5, 0.2459], ["Au", "1a", 0, 0, 0], ["Au", "1b", 0.5, 0.5, 0], ["Au", "2g", 0, 0.5, 0.6295], ["Ge", "1c", 0.5, 0.5, 0.5], ["Sb", "1d", 0, 0, 0.5], ["Sb", "2g", 0, 0.5, 0.8645]], "relaxed_in": "r²SCAN+rVV10", "starting_structure": "a calculated one from the Alexandria database"}, "ground_state": {"method": "r²SCAN+rVV10", "program": "dft", "energy_above_hull_meV_per_atom": 63, "magnetic_order": "none"}, "notes_on_the_results": {"notes": ["The free electrons' plasma energy is 3.41 eV (3.5 across c and 3.2 along c). The plasmon is given for light polarised across c, where the crystal conducts best. That polarisation's ε₁ first rises through zero at 1.74 eV, but with an ε₂ of 15 that is too damped to count as a plasmon. The lowest zero that is sharp, or has little loss, is the plasmon at 12.17 eV.", "For light polarised across c, the ε₂ of the transitions between bands is already over 1 at 0.3 eV, the lowest energy that is looked at, so no onset is given. A clear window, in which it stays under 1 just above the plasmon, is looked for only where the plasmon lies under 5 eV.", "At 633 nm, depending on the polarisation, it reflects 46% across c and 49% along c, a contrast of 3 points.", "The absorption of a small sphere of it in water has no strong, clear peak between 0.5 and 5 eV, but rises to 76 μm² per μm³ by 5 eV. The sphere's plasmon needs ε₁ near −3.5 and a small ε₂.", "From 1.12 eV to 1.74 eV, ε₁ is negative for one polarisation and positive for another, and that is the widest of several such stretches. But to count as hyperbolic it has to be larger in size than ε₂ in both, and no such range is 0.05 eV wide. Within that stretch it comes nearest at 1.20 eV, where ε is −6.6 + 17i across c and 4.1 + 9.6i along c."]}, "run_times": {"this_property": ["r²SCAN+rVV10 single point with independent-particle optics (10 atoms, 256 k-points, 128-point k-mesh for the optics, 156 bands, k·p interpolation between the k-points): 2.0 min on 4 vCPUs (AMD EPYC)."]}}